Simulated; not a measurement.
{"material": "amorphous Si₀.₉P₀.₁O₂.₀₅ on SiGe", "family": "amorphous insulators on silicon, germanium and other cubic channels", "design": {"channel": "SiGe", "host": "Si", "guest": "P", "share": 0.1, "nitrogen": 0}, "what": "one cell of amorphous Si₀.₉P₀.₁O₂.₀₅", "formula": "O78P4Si34", "method": "Quenched from the melt with the learned potential PET-MAD, which also gave the vibrations, and relaxed with its cell in r²SCAN (our DFT code). The gap with vibrations is from one snapshot, so its difference from the gap at rest is noisy. A gap is at Γ. It passes over one filled level for every 20 anions, and up to as many empty ones that are spread over fewer than ten atoms. The optical permittivity is from r²SCAN in VASP.", "check_against_measurements": {"summary": "This method failed its check, against internal photoemission from one group on 12 channels and photoemission from seven groups on silicon. Between channels, a change in the insulator's conduction edge over the channel's valence edge was 0.68 eV off (root mean square), where 0.5 was allowed and predicting no change gives 0.70. A change of insulator was 0.69 eV off for electrons, against 0.64, and 0.87 for holes, against 0.92. Without silica, both were about twice as far off as predicting no change. Against internal photoemission, the conduction edges of insulators other than silica lay 0.5 eV too low on silicon, on average, and 0.5 eV too high on germanium. Barriers for holes were 0.7 eV too high on average, and Al₂O₃'s and HfO₂'s on silicon 0.9 to 2.3 eV too high. Nine of the alloy channels weren't compared, SiGe among them. The channel's gap, which the barrier for electrons subtracts, is unchecked, as are the density, the permittivity and the bonds.", "properties": {}}, "caveats": ["By our own rule, a cell is partly crystallised if its cations' strongest Bragg peak is over half a perfect crystal's. Glassy ones have 0.15 to 0.4 of it, and some lie between.", "The hybrid's gaps of these glasses can miss those of real films by about 2 eV either way. Silica's is 9.9 eV against a measured 8.9 (Afanas'ev and Stesmans, 2000)."], "quench_ps": 13.8, "partly_crystallised": false, "density_g_cm3": 2.34, "optical_permittivity_zz": 2.208, "gap_ev": {"r2scan": 5.696, "hse06": 6.85, "dielectric_dependent_pbe0": 9.733, "dielectric_dependent_pbe0_with_vibrations": 9.453}, "cations": {"P": {"anions_around": 4.0, "median_bond_angstrom": 1.546}, "Si": {"anions_around": 4.029, "median_bond_angstrom": 1.623}}, "largest_force_left_ev_angstrom": 0.032, "structure_from_learned_potential": {"lattice_angstrom": [[11.822, 0.0, 0.0], [0.0, 11.822, 0.0], [0.0, 0.0, 11.822]], "sites_fractional": [["O", 0.7585, 0.8926, 0.7798], ["Si", 0.0175, 0.5707, 0.6469], ["O", 0.0562, 0.3952, 0.7875], ["Si", 0.1268, 0.3113, 0.3047], ["Si", 0.2017, 0.7584, 0.0164], ["O", 0.8902, 0.4192, 0.9449], ["O", 0.7005, 0.5057, 0.732], ["Si", 0.672, 0.5956, 0.6367], ["P", 0.2238, 0.4502, 0.6124], ["O", 0.3445, 0.3207, 0.1164], ["O", 0.7967, 0.4012, 0.1536], ["O", 0.7939, 0.9139, 0.3604], ["O", 0.0946, 0.8252, 0.3358], ["O", 0.6761, 0.8091, 0.9701], ["Si", 0.2889, 0.172, 0.8103], ["O", 0.9185, 0.5711, 0.1141], ["O", 0.872, 0.7463, 0.2367], ["Si", 0.8383, 0.0567, 0.0738], ["O", 0.8415, 0.9672, 0.9713], ["O", 0.2186, 0.9927, 0.393], ["O", 0.583, 0.0545, 0.2613], ["O", 0.4034, 0.3052, 0.5195], ["O", 0.4519, 0.6048, 0.4359], ["Si", 0.8361, 0.487, 0.0469], ["O", 0.8926, 0.9941, 0.1845], ["O", 0.0767, 0.224, 0.2096], ["Si", 0.007, 0.8166, 0.6108], ["P", 0.1127, 0.9337, 0.411], ["O", 0.0286, 0.3479, 0.3937], ["Si", 0.3142, 0.6113, 0.4518], ["O", 0.172, 0.7321, 0.1471], ["P", 0.6797, 0.3984, 0.211], ["Si", 0.4157, 0.6266, 0.0555], ["O", 0.0021, 0.003, 0.3842], ["O", 0.7163, 0.5425, 0.0096], ["Si", 0.4196, 0.319, 0.6532], ["O", 0.2296, 0.2538, 0.3751], ["O", 0.4914, 0.5438, 0.9763], ["O", 0.9664, 0.2226, 0.8225], ["O", 0.5153, 0.8081, 0.5073], ["Si", 0.0557, 0.269, 0.7178], ["O", 0.223, 0.8921, 0.0105], ["Si", 0.7517, 0.2314, 0.3932], ["O", 0.6162, 0.3772, 0.8921], ["Si", 0.9519, 0.3474, 0.5098], ["O", 0.5347, 0.9506, 0.07], ["Si", 0.3203, 0.4233, 0.202], ["Si", 0.9228, 0.6197, 0.2429], ["O", 0.6979, 0.7088, 0.368], ["O", 0.6431, 0.172, 0.4488], ["O", 0.9793, 0.25, 0.6023], ["O", 0.2715, 0.0466, 0.8654], ["Si", 0.5935, 0.8268, 0.0782], ["Si", 0.5793, 0.0695, 0.1241], ["O", 0.5076, 0.1747, 0.0742], ["O", 0.4357, 0.1785, 0.3487], ["O", 0.3142, 0.6858, 0.9861], ["O", 0.1578, 0.3443, 0.6008], ["O", 0.8511, 0.5504, 0.3378], ["Si", 0.7619, 0.8487, 0.6515], ["O", 0.4801, 0.9388, 0.6768], ["O", 0.5389, 0.6312, 0.6447], ["O", 0.5084, 0.0068, 0.4723], ["O", 0.3264, 0.6927, 0.5651], ["O", 0.836, 0.1373, 0.3442], ["O", 0.8861, 0.7608, 0.9059], ["O", 0.5901, 0.3985, 0.117], ["O", 0.5015, 0.7265, 0.0968], ["O", 0.7515, 0.2809, 0.732], ["Si", 0.1458, 0.7121, 0.2773], ["Si", 0.8815, 0.0117, 0.3191], ["Si", 0.5428, 0.1036, 0.3821], ["O", 0.1053, 0.0834, 0.026], ["O", 0.7089, 0.0948, 0.0902], ["O", 0.3107, 0.0929, 0.0812], ["O", 0.697, 0.5421, 0.5105], ["O", 0.8832, 0.872, 0.593], ["O", 0.9564, 0.4719, 0.5741], ["Si", 0.6019, 0.467, 0.9894], ["Si", 0.0015, 0.7271, 0.8409], ["Si", 0.3618, 0.2833, 0.3929], ["Si", 0.7583, 0.8033, 0.2883], ["O", 0.9107, 0.1715, 0.0618], ["O", 0.186, 0.4185, 0.2368], ["O", 0.7417, 0.7131, 0.6478], ["O", 0.673, 0.8332, 0.1888], ["O", 0.6819, 0.292, 0.2828], ["O", 0.2538, 0.6672, 0.3459], ["O", 0.0952, 0.8912, 0.5362], ["O", 0.3331, 0.4309, 0.6818], ["O", 0.1683, 0.1979, 0.754], ["O", 0.0697, 0.309, 0.0043], ["O", 0.0497, 0.6172, 0.2876], ["Si", 0.6609, 0.3716, 0.7574], ["Si", 0.7244, 0.576, 0.3833], ["P", 0.5385, 0.9239, 0.5697], ["Si", 0.0456, 0.1957, 0.0782], ["O", 0.3912, 0.3953, 0.3167], ["O", 0.9752, 0.6103, 0.7717], ["O", 0.6511, 0.4999, 0.2886], ["O", 0.2544, 0.4923, 0.4893], ["O", 0.672, 0.923, 0.5774], ["O", 0.3399, 0.2431, 0.9187], ["O", 0.5419, 0.3612, 0.6854], ["Si", 0.7892, 0.858, 0.9084], ["Si", 0.9888, 0.337, 0.8948], ["O", 0.8219, 0.3246, 0.4617], ["O", 0.156, 0.5497, 0.6623], ["Si", 0.4646, 0.6887, 0.5479], ["O", 0.0097, 0.6855, 0.5689], ["Si", 0.2267, 0.0266, 0.9945], ["Si", 0.3769, 0.2085, 0.0467], ["O", 0.3815, 0.2029, 0.7134], ["O", 0.0372, 0.8202, 0.7447], ["O", 0.1021, 0.7176, 0.9324], ["O", 0.3609, 0.5456, 0.1533]]}, "structure_after_r2scan": {"lattice_angstrom": [[12.014, 0.002, -0.1], [0.002, 11.859, -0.137], [-0.1, -0.137, 11.593]], "sites_fractional": [["O", 0.753, 0.8846, 0.7893], ["Si", 0.0194, 0.5731, 0.6461], ["O", 0.053, 0.3947, 0.7839], ["Si", 0.1293, 0.3121, 0.2976], ["Si", 0.2045, 0.7591, 0.0159], ["O", 0.8832, 0.4149, 0.9356], ["O", 0.6929, 0.5123, 0.7409], ["Si", 0.6759, 0.5969, 0.6387], ["P", 0.2236, 0.4538, 0.6129], ["O", 0.3438, 0.3152, 0.1106], ["O", 0.7969, 0.3959, 0.1471], ["O", 0.7968, 0.9077, 0.3713], ["O", 0.0931, 0.8326, 0.344], ["O", 0.6776, 0.7986, 0.9802], ["Si", 0.2887, 0.1705, 0.7986], ["O", 0.9162, 0.5664, 0.1096], ["O", 0.8647, 0.7446, 0.2318], ["Si", 0.8366, 0.0524, 0.0816], ["O", 0.8406, 0.9562, 0.9824], ["O", 0.2101, 0.0024, 0.4123], ["O", 0.5839, 0.0573, 0.2666], ["O", 0.4034, 0.318, 0.5167], ["O", 0.4482, 0.6097, 0.4296], ["Si", 0.8322, 0.4832, 0.0413], ["O", 0.8897, 0.9955, 0.1966], ["O", 0.0819, 0.2193, 0.2031], ["Si", 0.005, 0.819, 0.6218], ["P", 0.108, 0.9396, 0.426], ["O", 0.0298, 0.3516, 0.3828], ["Si", 0.3144, 0.6158, 0.4549], ["O", 0.1849, 0.7507, 0.1529], ["P", 0.684, 0.3931, 0.2077], ["Si", 0.4148, 0.6231, 0.0519], ["O", 0.9971, 0.0056, 0.401], ["O", 0.7134, 0.5412, 0.0103], ["Si", 0.4169, 0.3243, 0.6536], ["O", 0.2305, 0.258, 0.3721], ["O", 0.491, 0.5393, 0.9723], ["O", 0.9668, 0.2201, 0.8092], ["O", 0.5128, 0.8149, 0.5001], ["Si", 0.0566, 0.27, 0.709], ["O", 0.2216, 0.8905, 0.9924], ["Si", 0.7482, 0.2348, 0.3974], ["O", 0.623, 0.3708, 0.8915], ["Si", 0.9544, 0.3517, 0.4996], ["O", 0.5375, 0.9467, 0.0716], ["Si", 0.3195, 0.421, 0.1955], ["Si", 0.9232, 0.6222, 0.2386], ["O", 0.705, 0.7031, 0.3763], ["O", 0.6364, 0.1887, 0.4537], ["O", 0.9834, 0.2523, 0.5886], ["O", 0.2686, 0.0449, 0.8489], ["Si", 0.5915, 0.822, 0.0845], ["Si", 0.5811, 0.067, 0.1264], ["O", 0.5072, 0.1692, 0.075], ["O", 0.4316, 0.1766, 0.3511], ["O", 0.3132, 0.6837, 0.984], ["O", 0.158, 0.3492, 0.5949], ["O", 0.8604, 0.5528, 0.3384], ["Si", 0.763, 0.8465, 0.6567], ["O", 0.4858, 0.9369, 0.6822], ["O", 0.5474, 0.6405, 0.6383], ["O", 0.5158, 0.0155, 0.4812], ["O", 0.3345, 0.6963, 0.5715], ["O", 0.8266, 0.1313, 0.3626], ["O", 0.8832, 0.7514, 0.9134], ["O", 0.591, 0.3971, 0.1158], ["O", 0.4992, 0.7232, 0.0972], ["O", 0.7503, 0.293, 0.708], ["Si", 0.1463, 0.7228, 0.2795], ["Si", 0.8776, 0.0094, 0.3338], ["Si", 0.542, 0.1103, 0.3876], ["O", 0.1072, 0.0832, 0.0115], ["O", 0.7092, 0.0921, 0.0948], ["O", 0.3114, 0.0878, 0.0702], ["O", 0.7053, 0.5357, 0.5142], ["O", 0.8833, 0.874, 0.6037], ["O", 0.961, 0.4754, 0.5675], ["Si", 0.6015, 0.4645, 0.9869], ["Si", 0.9988, 0.7222, 0.85], ["Si", 0.361, 0.2859, 0.3896], ["Si", 0.757, 0.7989, 0.2951], ["O", 0.912, 0.1617, 0.0608], ["O", 0.1873, 0.4173, 0.2289], ["O", 0.7503, 0.7107, 0.648], ["O", 0.664, 0.8307, 0.2026], ["O", 0.6863, 0.2852, 0.2754], ["O", 0.2479, 0.6731, 0.3531], ["O", 0.0929, 0.8941, 0.5513], ["O", 0.329, 0.433, 0.688], ["O", 0.1686, 0.2019, 0.7465], ["O", 0.0595, 0.3066, 0.0004], ["O", 0.0509, 0.6287, 0.2756], ["Si", 0.6611, 0.3742, 0.7521], ["Si", 0.7358, 0.5714, 0.3872], ["P", 0.5421, 0.9256, 0.5727], ["Si", 0.0443, 0.1909, 0.0702], ["O", 0.3909, 0.3945, 0.3119], ["O", 0.9752, 0.6075, 0.7734], ["O", 0.6625, 0.4938, 0.2909], ["O", 0.2567, 0.4973, 0.4906], ["O", 0.6731, 0.9181, 0.5809], ["O", 0.3457, 0.2367, 0.9108], ["O", 0.5357, 0.3671, 0.6908], ["Si", 0.787, 0.8474, 0.9179], ["Si", 0.9827, 0.3346, 0.8866], ["O", 0.8249, 0.3334, 0.4515], ["O", 0.1561, 0.5531, 0.6646], ["Si", 0.4685, 0.6949, 0.5434], ["O", 0.0102, 0.6893, 0.5724], ["Si", 0.2257, 0.0246, 0.9794], ["Si", 0.3791, 0.2021, 0.0416], ["O", 0.3774, 0.2039, 0.7007], ["O", 0.0343, 0.8187, 0.7589], ["O", 0.0981, 0.7096, 0.944], ["O", 0.3595, 0.5421, 0.1478]]}, "run_times": ["r²SCAN and HSE06 on the channel's crystal in our DFT code (8 atoms): 40 s on 16 vCPUs (AMD EPYC).", "melt, quench and vibrations of the glass with PET-MAD, 6 runs (116 atoms): 1,612 to 3,331 s each on 4 vCPUs (AMD EPYC, Intel Xeon).", "r²SCAN relaxation of the glass in our DFT code, 6 runs (116 atoms): 200 to 483 s each on 16 vCPUs (AMD EPYC).", "levels of the glass in our DFT code, once with HSE06 and twice with dielectric-dependent PBE0, 6 runs (116 atoms): 255 to 432 s each on 16 vCPUs (AMD EPYC, Intel Xeon).", "melt and quench of the insulator on the channel with PET-MAD, 10 runs (235 atoms): 548 to 1,194 s each on 16 vCPUs (AMD EPYC, Intel Xeon).", "r²SCAN relaxation of the stack in our DFT code, 10 runs (235 atoms): 159 to 817 s each on 16 vCPUs (AMD EPYC, Intel Xeon)."]}